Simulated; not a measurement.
{"formula": "Ru2Rh3Pt", "space_group": "Cmcm", "property": "relaxed structure and formation energy", "method": {"name": "r²SCAN", "program": "dft", "known_error": "On alloys and other crystals with few anions or none in our tests, it missed measured formation enthalpies by 0.05 eV per atom and volumes by 1.5% on average. Its competing phases and elements may have used any of our builds. Put on one zero, their energies agreed within 0.13 meV per atom in nine of ten, but about one magnetic run in fifty ended in another state."}, "notes": ["A learned potential took the relaxation's first steps, and DFT finished it. No distortion of lower symmetry was looked for, except any that an order of spins or orbitals brings, so the crystal may be unstable against one.", "The values with spin–orbit coupling rest on a further run, with no atom moved. All the others leave it out.", "The hull is built from a list of measured and predicted phases of these elements, in the same method. Most of those were relaxed by a learned potential and then loosely by DFT, which in a few left the potential's cell as it was.", "In our tests the cohesive energies of 22 transition metals missed by 0.4 eV per atom on average, and a compound carries its elements' errors in proportion.", "The states at the Fermi level are averaged over about 0.1 eV.", "A label such as Ru1 counts that element's sites, in the structure's order.", "The formation energy is relative to hcp Ru, fcc Rh and fcc Pt.", "Our list of phases has no other structure of this formula, so none was compared."], "values": {"formation_energy_eV_per_atom": 0.014, "energy_above_hull_meV_per_atom": 44, "cohesive_energy_eV_per_atom": 5.75, "band_gap_eV": 0.0, "states_at_fermi_level_per_eV_per_atom": 1.08, "unenhanced_sommerfeld_coefficient_mJ_per_K2_per_mol_of_atoms": 2.55, "density_g_per_cm3": 14.04, "volume_Å3_per_atom": 13.92, "magnetic_order": "none", "formation_energy_with_spin_orbit_eV_per_atom": 0.014, "band_gap_with_spin_orbit_eV": 0.0, "states_at_fermi_level_with_spin_orbit_per_eV_per_atom": 1.09, "dimensions_of_bonding": 3, "is_polar": false, "nearest_neighbours_Å": {"Ru–Rh": 2.65, "Pt–Pt": 2.7}, "neighbours": {"Ru1": "6 Rh (4 at 2.65 and 2 at 2.66 Å) and 6 Ru (4 at 2.69 and 2 at 2.70 Å) [cuboctahedron]", "Ru2": "4 Rh (2 at 2.65 and 2 at 2.68 Å), 6 Ru (4 at 2.69 and 2 at 2.70 Å) and 2 Pt at 2.71 Å [anticuboctahedron]", "Rh1": "4 Ru (2 at 2.65 and 2 at 2.66 Å), 6 Rh (4 at 2.68 and 2 at 2.70 Å) and 2 Pt at 2.78 Å [anticuboctahedron]", "Rh2": "3 Ru (2 at 2.65 and 1 at 2.68 Å), 6 Rh (2 at 2.68, 2 at 2.70 and 2 at 2.83 Å) and 3 Pt (2 at 2.72 and 1 at 2.73 Å) [cuboctahedron]", "Pt": "2 Pt at 2.70 Å, 2 Ru at 2.71 Å and 8 Rh (4 at 2.72, 2 at 2.73 and 2 at 2.78 Å) [anticuboctahedron]"}, "lowest_mixture_of_other_formulas": [{"formula": "RuRh2Pt", "space_group": "P4/mmm", "share_of_atoms": 0.667, "formation_energy_eV_per_atom": -0.04, "structure_is_from": "our own calculations"}, {"formula": "RuRh", "space_group": "P-3m1", "share_of_atoms": 0.333, "formation_energy_eV_per_atom": -0.008, "structure_is_from": "Alexandria"}], "energy_above_that_mixture_meV_per_atom": 44}, "structure": {"cell": {"a": 2.701, "b": 14.09, "c": 8.776}, "sites": [["Ru", "4a", 0, 0, 0], ["Ru", "4c", 0, 0.4455, 0.25], ["Rh", "4c", 0, 0.107, 0.25], ["Rh", "8f", 0, 0.3382, 0.502], ["Pt", "4c", 0, 0.7791, 0.25]], "relaxed_in": "r²SCAN", "before_relaxation": {"source": "a calculated one from the Alexandria database", "space_group": "Cmcm", "cell": {"a": 2.728, "b": 14.229, "c": 8.864}, "sites": [["Ru", "4a", 0, 0, 0], ["Ru", "4c", 0, 0.4457, 0.25], ["Rh", "4c", 0, 0.1077, 0.25], ["Rh", "8f", 0, 0.3381, 0.5017], ["Pt", "4c", 0, 0.7795, 0.25]]}}, "notes_on_the_results": {"notes": ["No lower state came from starting with parallel or opposed spins."]}, "run_times": {"relaxation_and_ground_state": ["The learned potential PET-MAD, first guess at the structure, which DFT may not use (12 atoms): 18 s on 4 vCPUs (AMD EPYC).", "r²SCAN single point, 16 runs (12 atoms): from 21 s (180 k-points, light settings) to 49 s (180 k-points, spin-polarised, light settings) on 4 vCPUs (Intel Xeon), summing to 10 min.", "r²SCAN single point, 5 runs (spin-polarised, light settings): from 11 s (12 atoms, 180 k-points) to 37 s (24 atoms, 120 k-points) on 16 vCPUs, summing to 1.9 min.", "r²SCAN relaxation (12 atoms, 240 k-points, 5 steps): 11 s on 16 vCPUs (AMD EPYC).", "r²SCAN single point with band energies (12 atoms, 270 k-points, bands at 244 k-points): 28 s on 16 vCPUs (Intel Xeon).", "r²SCAN single point with density of states (12 atoms, 144 k-points, 1,152-point k-mesh for the density of states): 10 s on 16 vCPUs (AMD EPYC).", "r²SCAN+SOC single point with density of states (12 atoms, 144 k-points, 1,152-point k-mesh for the density of states): 31 s on 16 vCPUs (AMD EPYC).", "Together these used 94 vCPU-minutes."]}}